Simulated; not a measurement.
{"defect": "La in place of Hf", "place": "7.7 Å from the electrode's outer plane at interface 2, in the orthorhombic Hf₀.₅Zr₀.₅O₂", "stack": "orthorhombic Hf₀.₅Zr₀.₅O₂ between TiN(111) electrodes", "series": ["La in place of the oxide's cation, in a stack of orthorhombic Hf₀.₅Zr₀.₅O₂ between TiN(111) electrodes, by its depth", "Impurities in place of the oxide's cation in the middle of the oxide, in a stack of orthorhombic Hf₀.₅Zr₀.₅O₂ between TiN(111) electrodes, by the element", "La in place of the oxide's cation in the middle of the oxide, for orthorhombic Hf₀.₅Zr₀.₅O₂ between electrodes, by the electrode"], "model": "The clean cell has 356 atoms and an area of 160 Å², with sides of 15.2 and 10.5 Å. It repeats the electrode and the oxide with no vacuum, so it's a shorted capacitor with two interfaces, whose outer planes of metal are 17.9 Å apart. The electrode is 7 atomic planes of rock-salt TiN(111), ending in Ti. It's strained by +1.6% and +1.3% in the plane, to fit the oxide, which has r²SCAN's lattice. The oxide has its exact formula, with no further oxygen for the electrode. Its interior is polarised across the layers, from interface 2 towards interface 1, and its planes of Hf and Zr alternate. From interface 1 to 2, its planes of 12 cations have 12, 24, 24, 24, 24, 24 and 12 O atoms before, between and after them. The learned potential PET-MAD annealed its faces from 2200 K, with springs that kept the electrode whole and the layers from mixing. r²SCAN took the lowest of 3 such stacks, tried 28 local disturbances on it (none of the last round lowered it by over 0.06 eV), and relaxed its atoms and period. It is one model, and a real interface has many structures.", "method": "Plane-wave PAW DFT, with waves that fade out about a cutoff of 510 eV and end at 561, a shifted 2×2×1 k-mesh and 0.2 eV of Gaussian smearing, extrapolated to none. The meta-GGA r²SCAN and the screened hybrid HSE06 each relaxed all the atoms, and the meta-GGA LAK is a single point on r²SCAN's structures. Each functional's last run had a search for lower electronic states, and a free spin unless a note says otherwise. A hybrid gives the oxide the widest gap of these, and is the least suited to the metal. The learned potential PET-MAD relaxed 14 starts at this site. r²SCAN relaxed 2 of the resulting forms, and then the lowest with its ions moved as for a higher and a lower charge. HSE06 began from r²SCAN's lowest, from any near rival of another charge, and with those moves if a level lay near the Fermi level. Before r²SCAN's lowest form was chosen, another learned potential relaxed 64 distortions of the best so far, which gave no new form to try. The lattice is the clean stack's. Every formation energy includes r²SCAN's step to a 4×4×1 mesh, which is +0.01 eV. The oxide's band edges are its bulk's in the same functional, lined up by the potential at its inner atoms. The cell is neutral, so any charge on the defect comes from the electrodes, whose Fermi level sets it. Every value is for this cell's 6.3 × 10¹³ defects per cm², with no correction to a lone defect. Inside the oxide that density favours smaller charges, lowers a positive defect's levels and raises a negative one's. No value has vibrations or temperature.", "known_errors": "Against 10 measured barriers for electrons, in stacks with stoichiometric interfaces, HSE06 was 1.34 eV off on average (42% of their size), mostly too low. That failed our check, as it did no better between like cases than predicting no change. Against 8 measured barriers for electrons, in stacks with oxidised interfaces, HSE06 was 0.80 eV off on average (25% of their size), mostly too low. That failed our check, as it did no better between like cases than predicting no change. A defect's shift of the barrier had the measured sign in 9 of 9 cases in HSE06, as a median over sites, though 7 of those medians were under 0.1 eV. No formation energy or size of a shift was checked. Where this model's barriers differ from a real gate's, a defect inside the oxide can take another charge there, and its energy differs by about its charge times that. In r²SCAN, doubling the cell's area (at one k-point) lowered the formation energies of charged defects inside the oxide by 0.07 to 0.21 eV in HfO₂ (four cases, averaging 3.5% of their mean size) and by 0.4 to 0.5 eV in SiO₂ (three, 23%). It moved two in amorphous Al₂O₃ by −0.1 and +0.7 eV, the second of which had rebuilt the small cell's glass, and two at an interface by up to 0.06 eV. A harder search, from other random starts, agreed within 0.02 eV in 22 of 23 sampled cases, and lowered one O vacancy in a glass by 1.4 eV (23%). Both used only PET-MAD. Further starts from another learned potential lowered 5 of 50 cases by over 0.1 eV, by a median of 0.4 eV (19%) and up to 4.8, and the method says whether this case had those. No search annealed, so a lower form can still be missed, above all in a glass.", "notes": ["In LAK and r²SCAN the oxide's inner atoms hold a little charge at the Fermi level, in the tails of the electrode's states or in states of their own.", "With a free spin HSE06 makes a false magnet of this electrode (0.10 μB on its average atom), so its values here have no spin.", "In LAK the spins of far atoms differ from the clean stack's, which adds noise to that energy."], "conventions": "A formation energy exchanges atoms with double hcp La and hcp Hf. A solid element has its r²SCAN structure and no spin, and a hybrid's energy for a metal is a doubtful zero. Edges and peaks count from the Fermi level, and the near atoms' places from the defect, with z rising through the oxide from interface 1 to 2. The barrier runs from the Fermi level to the oxide's conduction edge, and HSE06's is for its own relaxed stack. The bands' shift fades towards a far electrode because the two are shorted. A peak is one in the density of Kohn–Sham states on the oxide's atoms near the defect, between −5 and +2.8 eV, and isn't a charge transition level. An orbital of both spins that lay wholly on those atoms would count as two states. The defect's charge state counts from the clean site, and is inferred from the count of electrons, the spin and the electrode's gain of Bader electrons, where those agree. Other charge states are given if they were found within 0.7 eV in r²SCAN, or 0.35 in HSE06. The electrode's gain is a tenth to four fifths of the charge, since the oxide's polarisation offsets part of it, and its outer layer can take part.", "the_site_in_the_clean_stack_in_r²SCAN": [{"atom": "Hf261", "bonds_angstrom": ["O 2.05", "O 2.07", "O 2.10", "O 2.11", "O 2.15", "O 2.24", "O 2.36"], "bader_charge": 2.73}], "formation_energy_eV": {"HSE06": -0.1, "LAK": 0.42, "r²SCAN": 0.11}, "inferred_charge_state": {"HSE06": "not clear", "LAK": "not clear", "r²SCAN": "not clear"}, "electron_barrier_of_the_clean_interface_eV": {"HSE06": 0.74, "LAK": 0.54, "r²SCAN": 0.55}, "agreement_of_the_functionals": {"formation_energy": "opposite signs, with a spread of 0.52 eV, or 248% of its mean size"}, "relaxed_structure": {"HSE06": {"bonds_angstrom": {"La357": {"O249": 2.26, "O275": 2.31, "O287": 2.33, "O252": 2.38, "O238": 2.41, "O240": 2.45, "O274": 2.53, "O286": 2.77}}, "largest_move_of_a_host_atom_angstrom": {"within 5 Å": 0.32, "beyond": 0.07}, "near_atoms_angstrom": {"La357": [0.0, 0.0, 0.0], "O249": [1.75, 0.93, -1.09], "O275": [-1.28, 1.33, 1.38], "O287": [1.04, -0.82, 1.92], "O252": [1.05, -1.91, -0.96], "O238": [-1.55, -1.25, -1.35], "O240": [-1.24, 1.63, -1.35], "O274": [-1.49, -1.48, 1.41], "O286": [1.45, 1.88, 1.43], "Zr233": [-2.47, 0.19, -2.53], "Zr300": [0.0, -2.5, 2.54], "Zr228": [-0.04, -2.45, -2.59], "Zr297": [2.6, 0.27, 2.43], "Hf271": [-2.5, 2.58, 0.0], "O215": [0.95, -0.67, -3.42], "Zr305": [-2.54, 0.2, 2.56], "Hf272": [-2.44, -2.72, -0.03]}}, "r²SCAN": {"bonds_angstrom": {"La357": {"O249": 2.26, "O275": 2.31, "O287": 2.34, "O252": 2.38, "O238": 2.41, "O240": 2.45, "O274": 2.54, "O286": 2.76}}, "largest_move_of_a_host_atom_angstrom": {"within 5 Å": 0.33, "beyond": 0.08}}}, "electrons": {"HSE06": {"oxide_edges_nearest_the_defect_in_the_clean_stack_eV": {"valence": -4.79, "conduction": 0.77}, "those_edges_as_the_layer_of_defects_shifts_them_eV": {"valence": -4.67, "conduction": 0.9}, "peaks_that_it_adds_in_that_gap": "none found", "bader_electrons_gained_by_the_electrode": 0.0, "bader_charges": {"La357": 2.19, "O249": -1.35, "O275": -1.37, "O287": -1.33, "O252": -1.35, "O238": -1.39, "O240": -1.38}, "their_changes_from_the_clean_stack": {"O249": 0.02, "O275": 0.02, "O287": 0.02, "O252": 0.02, "O238": 0.0, "O240": 0.01}, "shift_of_the_oxide's_bands_eV_by_distance_from_that_interface": {"3 Å": 0.06, "6 Å": 0.11, "9 Å": 0.12, "12 Å": 0.07, "14 Å": 0.02}}, "LAK": {"oxide_edges_nearest_the_defect_in_the_clean_stack_eV": {"valence": -4.05, "conduction": 0.52}, "those_edges_as_the_layer_of_defects_shifts_them_eV": {"valence": -3.93, "conduction": 0.64}, "peaks_that_it_adds_in_that_gap": "none found", "bader_electrons_gained_by_the_electrode": 0.08, "bader_charges": {"La357": 2.18, "O249": -1.35, "O275": -1.36, "O287": -1.32, "O252": -1.34, "O238": -1.38, "O240": -1.37}, "their_changes_from_the_clean_stack": {"O249": 0.03, "O275": 0.02, "O287": 0.02, "O252": 0.02, "O238": 0.0, "O240": 0.02}, "spin_on_the_near_atoms_muB": 0.0, "shift_of_the_oxide's_bands_eV_by_distance_from_that_interface": {"3 Å": 0.06, "6 Å": 0.11, "9 Å": 0.12, "12 Å": 0.07, "14 Å": 0.02}}, "r²SCAN": {"oxide_edges_nearest_the_defect_in_the_clean_stack_eV": {"valence": -3.93, "conduction": 0.52}, "those_edges_as_the_layer_of_defects_shifts_them_eV": {"valence": -3.81, "conduction": 0.64}, "peaks_that_it_adds_in_that_gap": "none found", "bader_electrons_gained_by_the_electrode": 0.06, "bader_charges": {"La357": 2.15, "O249": -1.33, "O275": -1.34, "O287": -1.3, "O252": -1.32, "O238": -1.36, "O240": -1.35}, "their_changes_from_the_clean_stack": {"O249": 0.03, "O275": 0.02, "O287": 0.02, "O252": 0.02, "O238": 0.0, "O240": 0.02}, "spin_on_the_near_atoms_muB": 0.0, "shift_of_the_oxide's_bands_eV_by_distance_from_that_interface": {"3 Å": 0.06, "6 Å": 0.11, "9 Å": 0.11, "12 Å": 0.06, "14 Å": 0.02}}}, "run_times": ["search of the defect's forms with the learned potential PET-MAD (356 atoms): 136 s on 16 vCPUs (Intel Xeon).", "relaxation with r²SCAN (356 atoms): 15 s on one H200.", "single point with r²SCAN (356 atoms): 3,447 s on 32 vCPUs (AMD EPYC).", "relaxation with r²SCAN, 4 runs (356 atoms): 2,350 to 3,453 s each on 32 vCPUs (AMD EPYC, AMD EPYC 9755, Intel Xeon).", "relaxations with a learned potential, and not DFT (356 atoms): 10 s on one shared H100.", "single point with r²SCAN, 2 runs (356 atoms): 146 to 147 s each on one H100.", "single point with r²SCAN (356 atoms): 243 s on one H200.", "single point with HSE06, 2 runs (356 atoms): 126 to 2,699 s each on one H200.", "relaxation with HSE06, 2 runs (356 atoms): 57 to 89 s each on one H100.", "single point with HSE06, 2 runs (356 atoms): 135 to 142 s each on one H100.", "single point with LAK (356 atoms): 6,548 s on 32 vCPUs (AMD EPYC).", "single point with LAK (356 atoms): 189 s on one H100."]}